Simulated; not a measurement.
{"formula": "Y6PdZn5", "space_group": "Immm", "property": "Bader charges", "method": {"name": "r²SCAN, with Bader's analysis of the density", "program": "our DFT code", "known_error": "In our tests on over 100 crystals, our DFT code's and VASP's mean charges of an element differed by 0.01 e in the median, and by about 0.3 e at most, in perchlorates, where our DFT code's match a calculation with all the electrons."}, "notes": ["A Bader charge is not an oxidation state: in a salt it's usually smaller, and in an alloy it also counts how the atoms share the space.", "Our own script averages the atoms' charges, and gives any maximum of the density on a bond between two like atoms of a non-metal or metalloid to those atoms.", "Electrons between the atoms, as in an electride, count as an atom's unless the density has a maximum there."], "values": {"mean_charges_e": {"Y": 1.51, "Pd": -1.99, "Zn": -1.42}, "mean_basin_volumes_Å3": {"Y": 17.2, "Pd": 30.8, "Zn": 26.9}}, "structure": {"cell": {"a": 5.023, "b": 7.09, "c": 15.081}, "sites": [["Y", "4g", 0, 0.2461, 0], ["Y", "8l", 0, 0.2522, 0.3352], ["Pd", "2b", 0, 0.5, 0.5], ["Zn", "2c", 0.5, 0.5, 0], ["Zn", "4i", 0, 0, 0.1725], ["Zn", "4j", 0.5, 0, 0.3319]], "relaxed_in": "r²SCAN", "starting_structure": "a calculated one from the Alexandria database"}, "ground_state": {"method": "r²SCAN", "program": "our DFT code", "energy_above_hull_meV_per_atom": 2, "magnetic_order": "none"}, "run_times": {"this_property": ["Our DFT code, r²SCAN single point with Bader charges (12 atoms, 320 k-points): 44 s on 4 vCPUs (AMD EPYC)."]}}